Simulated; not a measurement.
{"formula": "Zr2ZnGa", "space_group": "P4/mmm", "property": "plasma frequency and Fermi velocity", "method": {"name": "r²SCAN", "program": "The DFT code and BoltzTraP2 26.3.1", "known_error": "In our tests on 28 metals, its plasma frequencies missed the measured ones by 13% in the median and were mostly too high, most of all in the magnets Fe and FeSn, at 1.7 and 2.6 times the measured."}, "notes": ["BoltzTraP2 interpolated the bands from 1584 irreducible k-points. The sums over the Fermi surface are at 300 K, without spin–orbit coupling. The plasma frequency is Drude's, unscreened. All electrons are taken to have one mean free path λ, which isn't calculated. Correlations that make electrons heavier are left out."], "structure": {"cell": {"a": 4.355, "c": 3.898}, "sites": [["Zr", "2e", 0, 0.5, 0.5], ["Zn", "1a", 0, 0, 0], ["Ga", "1c", 0.5, 0.5, 0]], "relaxed_in": "r²SCAN", "starting_structure": "a calculated one from the Alexandria database"}, "values": {"plasma_frequency_eV": 3.85, "rms_fermi_velocity_1e5_m_per_s": 3.59, "resistivity_times_mean_free_path_1e-16_ohm_m2": 13.2, "lowest_plasma_frequency_eV": 2.81, "highest_plasma_frequency_eV": 4.27, "resistivity_times_mean_free_path_along_best_axis_1e-16_ohm_m2": 10.8, "resistivity_times_mean_free_path_along_worst_axis_1e-16_ohm_m2": 24.5}, "ground_state": {"method": "r²SCAN", "program": "dft", "energy_above_hull_meV_per_atom": 78, "magnetic_order": "none"}, "notes_on_the_results": {"notes": ["The plasma frequency is 4.27 eV in the ab plane and 2.81 along c, with a root mean square of 3.85. On their own k-mesh, these sums have 0.81 states per eV and atom at the Fermi level.", "The resistivity times λ is 10.8 × 10⁻¹⁶ Ω m² in the ab plane and 24.5 along c, with a harmonic mean of 13.2."]}, "run_times": {"this_property": ["r²SCAN single point with band energies, 6 runs (4 atoms, 588 k-points): from 8 s (bands at 105 k-points) to 16 s (bands at 612 k-points) on 4 vCPUs (Intel Xeon), summing to 78 s.", "r²SCAN single point with band energies (4 atoms, 588 k-points, bands at 1,584 k-points): 13 s on 16 vCPUs (Intel Xeon).", "BoltzTraP2, band interpolation and Boltzmann transport, 4 runs (4 atoms, 4 bands): from 5 s (612 irreducible k-points) to 18 s (1,584 irreducible k-points) on 4 vCPUs (AMD EPYC), summing to 36 s.", "Together these used 11 vCPU-minutes."]}}